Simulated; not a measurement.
{"formula": "HfV4Mn5", "space_group": "P4/mmm", "property": "electric field gradients and quadrupole couplings", "method": {"name": "r²SCAN", "program": "dft", "known_error": "In our tests on 74 crystals, none a known magnet or with a U, 83 quadrupole couplings lay typically 10% from the measured ones, but small ones can be far off, and in four salts with nearly degenerate d orbitals Fe's Mössbauer splittings were mostly 1.6 to 3 times too large."}, "notes": ["The gradients are for atoms at rest. Vzz is the tensor's principal value of largest size. A coupling is the size of eQVzz/h, for the isotope's tabulated quadrupole moment Q (Stone, IAEA, INDC(NDS)-0833, 2021). A site's number counts its element's sites in the structure's order.", "Spin–orbit coupling is left out, which can move the gradients at and beside Hf. In our tests it moved some heavy elements' by next to nothing, and Bi's in Bi₂Se₃ by over half.", "The gradients are those of the magnetic state, whose order, uneven filling of the orbitals or slight distortion can give a site a gradient or an asymmetry that the structure's symmetry forbids. Where it makes a site's atoms differ, the largest is given. An NQR line leaves out the hyperfine field of that order, which would split it.", "The remaining notes are on the crystal's structure and ground state.", "r²SCAN can give a metal moments that are too large, or that the real one lacks, and can choose the wrong order.", "r²SCAN's large moments on V or Mn made several metals' volumes over 5% too large in our tests."], "caution": "Some of these results are doubtful; see the notes after them.", "structure": {"cell": {"a": 3.015, "c": 15.697}, "sites": [["Hf", "1a", 0, 0, 0], ["V", "2g", 0, 0, 0.2135], ["V", "2g", 0, 0, 0.4049], ["Mn", "1d", 0.5, 0.5, 0.5], ["Mn", "2h", 0.5, 0.5, 0.1248], ["Mn", "2h", 0.5, 0.5, 0.3111]], "relaxed_in": "r²SCAN", "starting_structure": "a calculated one from the Alexandria database"}, "values": {"sites": {"Hf": {"Vzz_1e21_V_per_m2": -13.8, "asymmetry": 0.0, "isotope": "177Hf", "quadrupole_coupling_size_MHz": 1124, "highest_NQR_line_MHz": 241}, "V1": {"Vzz_1e21_V_per_m2": 0.47, "asymmetry": 0.0, "Vzz_axis": "along c", "isotope": "51V", "quadrupole_coupling_size_MHz": 0.594, "highest_NQR_line_MHz": 0.127}, "V2": {"Vzz_1e21_V_per_m2": -0.1, "asymmetry": 0.0, "Vzz_axis": "along c", "isotope": "51V", "quadrupole_coupling_size_MHz": 0.12, "highest_NQR_line_MHz": 0.026}, "Mn1": {"Vzz_1e21_V_per_m2": -0.74, "asymmetry": 0.0, "isotope": "55Mn", "quadrupole_coupling_size_MHz": 5.91, "highest_NQR_line_MHz": 1.77}, "Mn2": {"Vzz_1e21_V_per_m2": -0.7, "asymmetry": 0.0, "isotope": "55Mn", "quadrupole_coupling_size_MHz": 5.59, "highest_NQR_line_MHz": 1.68}, "Mn3": {"Vzz_1e21_V_per_m2": -0.91, "asymmetry": 0.0, "isotope": "55Mn", "quadrupole_coupling_size_MHz": 7.29, "highest_NQR_line_MHz": 2.19}}}, "ground_state": {"method": "r²SCAN", "program": "dft", "energy_above_hull_meV_per_atom": 28, "magnetic_order": "ferrimagnetic"}, "notes_on_the_results": {"notes": ["At V2, a coarser mesh of k-points changes the gradient by 16%.", "By Löwdin's projections, V1's d orbitals hold 3.95 electrons, and dxy + dx²−y² − (dxz + dyz)/2 − dz² is 0.00, with z along the axis of Vzz; V2's d orbitals hold 3.94 electrons, and dxy + dx²−y² − (dxz + dyz)/2 − dz² is −0.01, with z along the axis of Vzz. These counts move charge from anions to cations, so they compare only between sites with like neighbours, and to about 0.03 electron. A positive imbalance makes Vzz more positive, but uneven p orbitals, which aren't counted, often outweigh it.", "At Hf, Mn1, Mn2 and Mn3, a coarser mesh of k-points may change the gradient by up to a quarter, or by 0.04 × 10²¹ V/m² where it is small."]}, "run_times": {"this_property": ["r²SCAN single point with electric field gradients, 2 runs (10 atoms, spin-polarised): 46 s (1,350 k-points) and 57 s (2,888 k-points) on 16 vCPUs (AMD EPYC).", "r²SCAN single point (10 atoms, 676 k-points, spin-polarised): 16 s on 16 vCPUs (AMD EPYC).", "Together these used 32 vCPU-minutes."]}}